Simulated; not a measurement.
{"formula": "Cr3SCl7", "space_group": "P3m1", "property": "relaxed structure and formation energy", "method": {"name": "r²SCAN+U+rVV10 (U = 1 eV on Cr)", "program": "dft", "known_error": "On oxides and halides with a U in our tests, it missed measured formation enthalpies by 0.03 eV per atom and volumes by 2% on average. Its competing phases and elements may have used any of our builds. Put on one zero, their energies agreed within 0.13 meV per atom in nine of ten, but about one magnetic run in fifty ended in another state."}, "notes": ["A learned potential took the relaxation's first steps, and DFT finished it. No distortion of lower symmetry was looked for, except any that an order of spins or orbitals brings, so the crystal may be unstable against one.", "The hull is built from a list of measured and predicted phases of these elements, in the same method. Most of those were relaxed by a learned potential and then loosely by DFT, which in a few left the potential's cell as it was.", "The energies of the metals with a U, and of O₂, F₂ and Cl₂, each have a shift that is fitted to measured formation enthalpies.", "A label such as Cl1 counts that element's sites, in the structure's order.", "The formation energy is relative to Cr's fitted energy, orthorhombic S₈ and Cl₂'s fitted energy.", "Our list of phases has no other structure of this formula, so none was compared.", "In our tests on five chlorides and bromides, the gap in r²SCAN with a U was up to 1.5 eV too narrow.", "r²SCAN+U+rVV10 can choose the wrong magnetic order, or give one to a crystal that really has none."], "structure": {"cell": {"a": 6.896, "c": 5.729}, "sites": [["Cr", "3d", 0.1633, 0.8367, 0], ["S", "1a", 0, 0, 0.2257], ["Cl", "1b", "1/3", "2/3", 0.7543], ["Cl", "3d", 0.4943, 0.5057, 0.2252], ["Cl", "3d", 0.839, 0.161, 0.7657]], "relaxed_in": "r²SCAN+U+rVV10 (U = 1 eV on Cr)", "before_relaxation": {"source": "a calculated one, made by putting other elements into a structure from the Materials Project or the Crystallography Open Database and relaxing it with the learned potential PET-OMat", "space_group": "P3m1", "cell": {"a": 6.97, "c": 6.26}, "sites": [["Cr", "3d", 0.1628, 0.8372, 0], ["S", "1a", 0, 0, 0.201], ["Cl", "1b", "1/3", "2/3", 0.7739], ["Cl", "3d", 0.4923, 0.5077, 0.2034], ["Cl", "3d", 0.8413, 0.1587, 0.7858]]}}, "values": {"formation_energy_eV_per_atom": -1.337, "energy_above_hull_meV_per_atom": 14, "band_gap_eV": 2.15, "gap_is_direct": false, "least_direct_gap_eV": 2.22, "density_g_per_cm3": 3.07, "volume_Å3_per_atom": 21.45, "magnetic_order": "ferromagnetic", "kind_of_order_is_decided_in_this_method": true, "net_moment_μB_per_formula_unit": 9.0, "dimensions_of_bonding": 2, "is_polar": true, "nearest_neighbours_Å": {"Cr–S": 2.34, "Cr–Cl": 2.36}, "neighbours": {"Cr": "1 S at 2.34 Å and 5 Cl (4 at 2.36 and 1 at 2.47 Å) [CrSCl₅ octahedron, angles 87 to 94°]", "S": "3 Cr at 2.34 Å", "Cl1": "3 Cr at 2.47 Å", "Cl2": "2 Cr at 2.36 Å (96° apart)", "Cl3": "2 Cr at 2.36 Å (92° apart)"}, "shortest_distances_of_other_pairs_Å": {"Cr–Cr": 3.38}, "lowest_mixture_of_other_formulas": [{"formula": "CrCl3", "space_group": "R-3", "share_of_atoms": 0.727, "formation_energy_eV_per_atom": -1.428, "structure_is_from": "the Materials Project"}, {"formula": "CrSCl", "space_group": "Pmmn", "share_of_atoms": 0.273, "formation_energy_eV_per_atom": -1.146, "structure_is_by_analogy": true}], "energy_above_that_mixture_meV_per_atom": 14}, "notes_on_the_results": {"notes": ["Through its 1 S and 5 Cl, Cr shares edges with 4 Cr.", "The strongest bonds, judged by their lengths, form layers, and the shortest contact between those is Cl–Cl at 3.59 Å.", "Occupations of the d shells' natural orbitals, out of 1 for each spin, with U = 1 eV on Cr: Cr, majority 0.99, 0.98 × 2, 0.45, 0.37 and minority 0.26, 0.24, 0.09, 0.07 × 2.", "The band gap is indirect, from K to L. Both edges of the gap belong to the majority spin. The least direct gap within one spin lies at L."]}, "run_times": {"relaxation_and_ground_state": ["r²SCAN+U+rVV10 single point, 8 runs: from 11 s (11 atoms, 36 k-points, light settings) to 32 s (11 atoms, 144 k-points, spin-polarised, light settings) on 4 vCPUs (Intel Xeon), summing to 2.8 min.", "r²SCAN+U+rVV10 single point, 11 runs (spin-polarised, light settings): from 9 s (22 atoms, 24 k-points) to 26 s (22 atoms, 72 k-points) on 16 vCPUs (Intel Xeon), summing to 3.0 min.", "r²SCAN+U+rVV10 relaxation, 5 runs (spin-polarised): from 10 s (11 atoms, 48 k-points, 2 steps) to 24 s (11 atoms, 288 k-points, 2 steps) on 16 vCPUs, summing to 86 s.", "r²SCAN+U+rVV10 single point with band energies, 2 runs (11 atoms, 288 k-points, spin-polarised): 27 s (bands at 27 k-points) and 38 s (bands at 54 k-points) on 16 vCPUs (Intel Xeon).", "Together these used 99 vCPU-minutes."]}}